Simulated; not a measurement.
{"formula": "BaLa2In3", "space_group": "P4/mmm", "property": "optical response and colour of a metal", "method": {"name": "r²SCAN", "program": "dft", "known_error": "In our tests on 21 metals, its reflectance near 633 nm missed the measured one by 4 percentage points in the median, but by 19 to 28 in copper, TiN and AuAl₂, and in an earlier test by 38 in VN."}, "notes": ["The spectrum is that of independent particles, without local fields or spin–orbit coupling. The free electrons' damping isn't calculated, but taken as 0.1 eV. The transitions between bands are smeared by 0.1 eV, and their lifetimes, which would smooth peaks and dips, are left out.", "A reflectance is a flat surface's at normal incidence, and the colour is that of its mirror reflection in daylight. They and ε are means over polarisations. The film is free-standing and has that mean ε, and the sunlight is AM1.5G. The sphere is far smaller than the wavelength, and a value for a range is a mean over photon energy.", "r²SCAN misplaces the f levels of La, so the transitions from or to them are unreliable.", "The lowest plasmon is taken as the first energy at which ε₁ rises through zero with an ε₂ under 2, or under 5 if that zero is sharp. The strongest peak of energy loss can lie far higher. Over 8 eV ε₁ often grazes zero, so the plasmon can be many eV wide, and another zero could have counted. Its energy hasn't been tested against measurement."], "values": {"unscreened_plasma_energy_of_free_electrons_eV": 3.37, "least_unscreened_plasma_energy_over_polarisations_eV": 2.73, "polarisation_of_plasmon_and_onset": "across c", "lowest_plasmon_eV": 9.76, "interband_onset_eV": null, "reflectance_percent": {"450 nm": 57, "550 nm": 63, "633 nm": 60, "650 nm": 59}, "permittivity_at_633_nm": {"ε1": -5.0, "ε2": 22}, "interband_ε2": {"0.5 eV": 23, "0.75 eV": 39, "1 eV": 37, "1.25 eV": 33, "1.5 eV": 28, "2 eV": 22, "3 eV": 7.3, "5 eV": 5.6}, "plasmonic_quality_−ε1/ε2_at_633_nm": 0.23, "colour_CIELAB": {"L*": 83, "a*": -4, "b*": 5, "C*": 6}, "sunlight_absorbed_by_an_opaque_piece_percent": 40, "daylight_through_a_10_nm_film_percent": 25, "width_of_hyperbolic_range_eV": 0.0, "absorption_of_a_small_sphere_in_water_um2_per_um3": {"400 to 700 nm": 23, "700 to 1350 nm": 4.8}, "mean_interband_ε2_from_800_to_2500_nm": 34}, "structure": {"cell": {"a": 4.057, "c": 12.182}, "sites": [["Ba", "1a", 0, 0, 0], ["La", "2g", 0, 0, 0.3403], ["In", "1d", 0.5, 0.5, 0.5], ["In", "2h", 0.5, 0.5, 0.1928]], "relaxed_in": "r²SCAN", "starting_structure": "a calculated one from the Alexandria database"}, "ground_state": {"method": "r²SCAN", "program": "dft", "energy_above_hull_meV_per_atom": 38, "magnetic_order": "none"}, "notes_on_the_results": {"notes": ["The free electrons' plasma energy is 3.37 eV (3.7 across c and 2.7 along c). The plasmon is given for light polarised across c, where the crystal conducts best. That polarisation's ε₁ first rises through zero at 0.59 eV, but with an ε₂ of 34 that is too damped to count as a plasmon. The lowest zero that is sharp, or has little loss, is the plasmon at 9.76 eV.", "Up to 8 eV, the mean ε₂ of the transitions between bands has local peaks of 37 at 0.8 eV and 6.5 at 5.2 eV. For light polarised across c, the ε₂ of the transitions between bands is already over 1 at 0.3 eV, the lowest energy that is looked at, so no onset is given. A clear window, in which it stays under 1 just above the plasmon, is looked for only where the plasmon lies under 5 eV.", "At 633 nm, depending on the polarisation, it reflects 61% across c and 58% along c, a contrast of 4 points by the unrounded values.", "The absorption of a small sphere of it in water has no strong, clear peak between 0.5 and 5 eV, but rises to 76 μm² per μm³ by 5 eV. The sphere's plasmon needs ε₁ near −3.5 and a small ε₂.", "From 1.14 eV to 1.37 eV, ε₁ is negative for one polarisation and positive for another, and that is the widest of several such stretches. But to count as hyperbolic it has to be larger in size than ε₂ in both, and no such range is 0.05 eV wide. Within that stretch it comes nearest at 1.32 eV, where ε is −1.6 + 32i across c and 1.8 + 34i along c."]}, "run_times": {"this_property": ["r²SCAN single point with independent-particle optics (6 atoms, 288 k-points, 121 bands, k·p interpolation between the k-points): 1.8 min on 4 vCPUs (AMD EPYC)."]}}